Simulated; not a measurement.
{"formula": "SrTaO2N", "space_group": "Pmc2_1", "property": "band gap", "method": {"name": "HSE06, without phonons or spin–orbit coupling, but for the values that name the coupling", "program": "dft", "known_error": "In our tests on 25 oxides of early transition metals to which it gave 2 to 4 eV, HSE06 missed the measured gap, mostly an edge of absorption, by 0.4 eV on average, and was usually too wide."}, "notes": ["The change that spin–orbit coupling makes to the gap is from HSE06 made self-consistent with it.", "Coordinates of k are in the reciprocal axes of the conventional cell."], "values": {"band_gap_eV": 2.29, "gap_type": "indirect", "valence_top_at": "zone-boundary point k = (0.5, 0, 0)", "conduction_bottom_at": "Γ", "least_direct_gap_eV": 2.32, "least_direct_gap_at": "Γ", "band_gap_with_spin_orbit_eV": 2.24, "gap_type_with_spin_orbit": "indirect, but nearly direct", "least_direct_gap_with_spin_orbit_eV": 2.27}, "measured": ["Measured on SrTaO2N (I4/mcm): band gap 2.1 eV.", "Measured on SrTaO2N (perovskite, I4/mcm): band gap 2.2 eV.", "Measured on SrTaO2N (alloy, I4/mcm): band gap 2.2 eV.", "Measured on SrTaO2N (tetragonal perovskite, I4/mcm): band gap 2.1 eV (powder, diffuse reflectance)."], "structure": {"cell": {"a": 3.973, "b": 5.775, "c": 5.77}, "sites": [["Sr", "2a", 0, 0.2352, 0], ["Ta", "2b", 0.5, 0.2665, 0.499], ["O", "2a", 0, 0.2288, 0.4699], ["O", "2b", 0.5, 0.015, 0.2035], ["N", "2b", 0.5, 0.4894, 0.7396]], "relaxed_in": "r²SCAN", "starting_structure": "a calculated one from the Alexandria database"}, "ground_state": {"method": "r²SCAN", "program": "dft", "energy_above_hull_meV_per_atom": 0, "band_gap_eV": 1.59, "band_gap_with_spin_orbit_eV": 1.54, "magnetic_order": "none"}, "run_times": {"this_property": ["HSE06 single point (10 atoms, 64 k-points): 7 s on 16 vCPUs (AMD EPYC).", "HSE06 single point with band energies (10 atoms, 45 k-points, bands at 1 k-point): 6 s on 16 vCPUs (AMD EPYC).", "HSE06+SOC single point with band energies (10 atoms, 45 k-points, bands at 1 k-point): 24 s on 16 vCPUs (AMD EPYC).", "Together these used 9.9 vCPU-minutes."]}}